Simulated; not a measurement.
{"formula": "Rb2AgH3", "space_group": "Fmmm", "property": "Bader charges", "method": {"name": "r²SCAN+rVV10, with Bader's analysis of the density", "program": "our DFT code", "known_error": "In our tests on over 100 crystals, our DFT code's and VASP's mean charges of an element differed by 0.01 e in the median, and by about 0.3 e at most, in perchlorates, where our DFT code's match a calculation with all the electrons."}, "notes": ["Sites are numbered by element in the order of the structure's list, and are given only where an element's atoms differ by 0.05 e or more.", "A Bader charge is not an oxidation state: in a salt it's usually smaller, and in an alloy it also counts how the atoms share the space.", "Our own script averages the atoms' charges, and gives any maximum of the density on a bond between two like atoms of a non-metal or metalloid to those atoms.", "The remaining notes are on the crystal's structure and ground state.", "The gap in r²SCAN+rVV10 is typically 20 to 30% too narrow, by our tests."], "structure": {"cell": {"a": 7.921, "b": 11.763, "c": 13.28}, "sites": [["Rb", "8f", 0.25, 0.25, 0.25], ["Rb", "8g", 0.2368, 0, 0], ["Ag", "8i", 0, 0, 0.2214], ["H", "8i", 0, 0, 0.3517], ["H", "16m", 0, 0.1226, 0.1383]], "relaxed_in": "r²SCAN+rVV10", "starting_structure": "a calculated one from the Alexandria database"}, "values": {"mean_charges_e": {"Rb": 0.8, "Ag": -0.03, "H": -0.52}, "charges_of_unlike_sites_e": {"H1": -0.48, "H2": -0.54}, "mean_basin_volumes_Å3": {"Rb": 30.5, "Ag": 29.1, "H": 15.5}}, "ground_state": {"method": "r²SCAN+rVV10", "program": "our DFT code", "energy_above_hull_meV_per_atom": 57, "magnetic_order": "none"}, "notes_on_the_results": {"notes": ["The basins leave out 12% of the cell, where the density is under 0.001 electrons per bohr³."]}, "run_times": {"this_property": ["Our DFT code, r²SCAN+rVV10 single point with Bader charges (12 atoms, 189 k-points): 9 s on 16 vCPUs (Intel Xeon)."]}}